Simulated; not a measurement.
{"formula": "YAg(SO4)2", "space_group": "R-3", "property": "electric field gradients and quadrupole couplings", "method": {"name": "r²SCAN", "program": "dft", "known_error": "In our tests on 74 crystals, 83 quadrupole couplings of various elements lay typically 10% from the measured ones, and within 25% four times in five, though small ones can be far off."}, "notes": ["The gradients are for atoms at rest. Vzz is the tensor's principal value of largest size. A coupling is the size of eQVzz/h, for the isotope's tabulated quadrupole moment Q (Stone, IAEA, INDC(NDS)-0833, 2021). A site's number counts its element's sites in the structure's order.", "The remaining notes are on the crystal's structure and ground state.", "r²SCAN puts Cu's and Ag's filled d levels too high, so such a compound's gap is typically 0.8 to 1.5 eV too narrow, and can close."], "structure": {"cell": {"a": 4.992, "c": 21.536}, "sites": [["Ag", "3a", 0, 0, 0], ["Y", "3b", 0, 0, 0.5], ["S", "6c", 0, 0, 0.2542], ["O", "6c", 0, 0, 0.3213], ["O", "18f", -0.0016, 0.2783, 0.2292]], "relaxed_in": "r²SCAN", "starting_structure": "a calculated one from the Alexandria database"}, "values": {"sites": {"Ag": {"Vzz_1e21_V_per_m2": 0.73, "asymmetry": 0.0}, "Y": {"Vzz_1e21_V_per_m2": -2.89, "asymmetry": 0.0}, "S": {"Vzz_1e21_V_per_m2": -3.25, "asymmetry": 0.0, "isotope": "33S", "quadrupole_coupling_size_MHz": 5.46, "highest_NQR_line_MHz": 2.73}, "O1": {"Vzz_1e21_V_per_m2": 12.2, "asymmetry": 0.0, "Vzz_axis": "along c (towards a neighbouring S)", "isotope": "17O", "quadrupole_coupling_size_MHz": 7.57, "highest_NQR_line_MHz": 2.27}, "O2": {"Vzz_1e21_V_per_m2": 13.6, "asymmetry": 0.13, "Vzz_axis": "towards a neighbouring S", "isotope": "17O", "quadrupole_coupling_size_MHz": 8.41, "highest_NQR_line_MHz": 2.51}}}, "ground_state": {"method": "r²SCAN", "program": "dft", "energy_above_hull_meV_per_atom": 51, "magnetic_order": "none"}, "notes_on_the_results": {"notes": ["By Löwdin's projections, O1's p orbital along the axis of Vzz holds 1.46 electrons, and the two across it 1.76 each on average; O2's p orbital along the axis of Vzz holds 1.45 electrons, and the two across it 1.79 each on average. These counts move charge from anions to cations, so they compare only between sites with like neighbours, and to about 0.03 electron. In our tests such counts followed large changes of a gradient, but not always those of about 10%.", "The remaining notes are on the crystal's structure and ground state.", "The crystal lies 51 meV per atom above another structure of this formula, one built by analogy with a form of NaErS₂O₈, in space group P2_1/m."]}, "run_times": {"this_property": ["r²SCAN single point with electric field gradients (12 atoms, 256 k-points): 7 s on 4 vCPUs (AMD EPYC).", "r²SCAN single point (12 atoms, 256 k-points): 8 s on 4 vCPUs (AMD EPYC).", "Together these used 60 vCPU-seconds."]}}